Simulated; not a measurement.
{"formula": "K3Ce(PO4)2", "space_group": "P2_1/m", "property": "dielectric response", "method": {"name": "r²SCAN+U (U = 1 eV on Ce) finite displacements for the vibrations and the Born charges, by forces and Berry phases, and HSE06 perturbation theory for the electronic permittivity, at 0 K, in its magnetic order", "program": "dft", "known_error": "In our tests of this method on magnetic insulators in which HSE06 gave a value, most of them with a U, the electronic permittivity was typically 5% from the measured one (12 crystals, whose mean errors reached 10%), and the static one typically 7% (15, many measured at room temperature, whose mean errors reached 21%)."}, "notes": ["Perturbation theory here doesn't take r²SCAN with spin, so the electronic permittivity is HSE06's, on the same structure.", "The indices and the reflectance, at normal incidence, hold well below the gap and above the vibrations, and the polarisability is by Clausius and Mossotti's relation. A single permittivity is a mean over directions, and the single index and the reflectance follow from the mean electronic permittivity. The principal indices are listed lowest first, and the birefringence is their spread.", "Tensors have x along a and y in the plane of a and b, and a Born tensor is that of the atom at its site's listed position, with a row for each direction of the field. An element's sites are numbered in the structure's order.", "The listed frequencies are harmonic, at Γ and transverse, with each degenerate set given once, and a negative one is imaginary. Stability away from Γ wasn't calculated.", "The remaining notes are on the crystal's structure and ground state.", "In our tests on UO₂, CeO₂ and CeF₃, the gap in r²SCAN+U was about 1 to 3 eV too narrow (against the measured gaps in Chen and Kaltsoyannis, J. Phys. Chem. C 126, 11426, 2022; Lukens et al., Chemical Science, 2023; and Itoh et al., Journal of Luminescence, 2009).", "r²SCAN+U can choose the wrong magnetic order, or give one to a crystal that really has none."], "caution": "The crystal's structure or ground state is in some doubt; see the notes after the results.", "structure": {"cell": {"a": 7.457, "b": 5.662, "c": 9.615, "beta": 90.85}, "sites": [["K", "2e", 0.0089, 0.25, 0.1907], ["K", "2e", 0.3, 0.25, 0.9165], ["K", "2e", 0.8615, 0.25, 0.5939], ["Ce", "2e", 0.5086, 0.25, 0.2912], ["P", "2e", 0.3006, 0.25, 0.5743], ["P", "2e", 0.7382, 0.25, 0.9145], ["O", "2e", 0.2148, 0.25, 0.4268], ["O", "2e", 0.5059, 0.25, 0.5572], ["O", "2e", 0.6809, 0.25, 0.0687], ["O", "2e", 0.9415, 0.25, 0.901], ["O", "4f", 0.2423, 0.0271, 0.6546], ["O", "4f", 0.3414, 0.5275, 0.1578]], "relaxed_in": "r²SCAN+U (U = 1 eV on Ce)", "starting_structure": "a measured one from the Crystallography Open Database"}, "values": {"static_permittivity": null, "electronic_permittivity": 2.67, "ionic_permittivity": null, "refractive_index": 1.64, "principal_refractive_indices": [1.608, 1.648, 1.65], "birefringence": 0.043, "reflectance_below_the_gap": 0.058, "electronic_polarisability_Å3_per_formula_unit": 17.4, "static_permittivity_tensor": null, "electronic_permittivity_tensor": [[2.58, 0, 0.01], [0, 2.72, 0], [0.01, 0, 2.72]], "born_charges_e": [{"site": "K1", "mean": 1.24, "tensor": [[1.38, 0, 0.07], [0, 1.16, 0], [0.06, 0, 1.19]]}, {"site": "K2", "mean": 1.19, "tensor": [[1.19, 0, 0.01], [0, 1.18, 0], [0.03, 0, 1.2]]}, {"site": "K3", "mean": 1.22, "tensor": [[1.37, 0, 0.04], [0, 1.15, 0], [0.03, 0, 1.14]]}, {"site": "Ce", "mean": 4.09, "tensor": [[3.43, 0, 0.09], [0, 4.31, 0], [0.17, 0, 4.53]]}, {"site": "P1", "mean": 3.12, "tensor": [[2.49, 0, 0.01], [0, 3.55, 0], [-0.33, 0, 3.32]]}, {"site": "P2", "mean": 3.67, "tensor": [[3.39, 0, -0.02], [0, 3.81, 0], [0.12, 0, 3.79]]}, {"site": "O1", "mean": -1.69, "tensor": [[-1.58, 0, -0.2], [0, -1.24, 0], [-0.05, 0, -2.27]]}, {"site": "O2", "mean": -1.68, "tensor": [[-1.81, 0, 0.15], [0, -1.44, 0], [0.25, 0, -1.78]]}, {"site": "O3", "mean": -1.93, "tensor": [[-1.48, 0, 0.57], [0, -1.33, 0], [0.66, 0, -2.99]]}, {"site": "O4", "mean": -1.69, "tensor": [[-2.41, 0, 0.04], [0, -1.31, 0], [-0.02, 0, -1.36]]}, {"site": "O5", "mean": -1.78, "tensor": [[-1.45, 0.06, 0.04], [0.11, -2.35, 0.6], [0.05, 0.62, -1.55]]}, {"site": "O6", "mean": -1.98, "tensor": [[-1.54, 0.58, -0.42], [0.77, -2.58, 0.87], [-0.51, 0.8, -1.83]]}], "infrared_active_frequencies_cm-1": [-46, 96, 97, 101, 114, 114, 126, 139, 144, 150, 165, 167, 171, 173, 178, 193, 201, 204, 208, 213, 232, 387, 399, 402, 447, 536, 539, 560, 572, 573, 583, 929, 953, 958, 1000, 1005, 1030, 1076, 1095], "permittivity_that_each_adds": null, "other_optical_frequencies_cm-1": [69, 77, 85, 97, 106, 110, 120, 120, 130, 134, 141, 148, 154, 157, 161, 170, 175, 176, 188, 197, 198, 218, 221, 229, 403, 407, 415, 431, 551, 552, 561, 567, 579, 600, 930, 959, 961, 976, 1005, 1022, 1042, 1104], "highest_polar_longitudinal_frequency_cm-1": 1128}, "ground_state": {"method": "r²SCAN+U", "program": "dft", "energy_above_hull_meV_per_atom": 0, "magnetic_order": "ferromagnetic", "kind_of_order_is_decided_in_this_method": false}, "notes_on_the_results": {"notes": ["The static permittivity is too unsure to count as a result. A vibration at Γ is imaginary, at 46i cm⁻¹, so in r²SCAN+U the crystal would distort, unless zero-point motion or heat holds it. The ions' response holds only at a minimum. Moving the atoms along the vibration at 46i cm⁻¹ would lower the space group to P2_1. From the electrons and the real vibrations alone, the static permittivity would be 9.79 along b, and from 7.05 to 9.38 in the plane of a and c, with a mean of 8.74. That leaves out a polar vibration that came out imaginary or at zero, so a real crystal's value may be far higher for a field along that vibration's dipole.", "The lowest optical vibration's kinetic energy is 73% O and 14% Ce, and the highest one's 56% O and 44% P.", "By site, the lowest vibration's kinetic energy is 49% O2, 18% O5 and 14% Ce.", "The structure's symmetry forbids piezoelectricity.", "For comparison, the crystal was relaxed again and calculated wholly in PBEsol, with a U of 4 eV on Ce. Its volume there is 0.5% smaller. Its gap on the k-mesh is then 4.03 eV. That gives a mean electronic permittivity of 2.93 and no firm static one, with the lowest vibration at 58i cm⁻¹. That relaxation, and any run in PBEsol with phonons or Berry phases, count in this record's times, but not in its values.", "The remaining notes are on the crystal's structure and ground state.", "The magnetic order is undecided, since the lowest states are too close to rank with confidence."]}, "run_times": {"this_property": ["r²SCAN+U finite-difference Γ-point phonons with their ground state (28 atoms, 48 k-points, spin-polarised): 68 min on 16 vCPUs (AMD EPYC).", "r²SCAN+U single point with Berry-phase polarisation, 53 runs (28 atoms, 60 k-points, spin-polarised): 54 s to 5.8 min each on 16 vCPUs, summing to 2.6 h.", "HSE06 single point (28 atoms, 12 k-points, spin-polarised): 2.8 min on 16 vCPUs (AMD EPYC).", "HSE06 DFPT permittivity and Born charges with their ground state (28 atoms, 12 k-points, spin-polarised): 33 min on 32 vCPUs (AMD EPYC).", "PBEsol+U single point, 2 runs (28 atoms, 24 k-points, spin-polarised): 32 to 51 s each on 4 vCPUs (AMD EPYC).", "PBEsol+U single point (28 atoms, 90 k-points, spin-polarised): 32 s on 16 vCPUs (AMD EPYC).", "PBEsol+U search for the lowest filling of the orbitals (28 atoms, 8 k-points, spin-polarised, light settings): 1.7 min on 4 vCPUs (AMD EPYC).", "PBEsol+U relaxation (28 atoms, 24 k-points, spin-polarised, 8 steps): 2.0 min on 16 vCPUs (AMD EPYC).", "PBEsol+U single point with band energies, 2 runs (28 atoms, 90 k-points, spin-polarised): 34 s (bands at 35 k-points) and 46 s (bands at 74 k-points) on 16 vCPUs (AMD EPYC).", "PBEsol+U DFPT Γ-point phonons, permittivity and Born charges with their ground state (28 atoms, 24 k-points, spin-polarised): 65 min on 16 vCPUs (Intel Xeon).", "Together these used 97 vCPU-hours."]}}